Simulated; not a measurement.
{"material": "Tb on ZnTe(110)", "family": "semiconductors under one contact", "design": {"semiconductor": "ZnTe", "face": "(110)", "contact": "Tb"}, "name": "Tb on ZnTe(110)", "semiconductor": "ZnTe", "semiconductor_face": "(110)", "contact": "Tb", "contact_structure": "hcp", "contact_space_group": "P6_3/mmc", "spin": "none, so any magnetic order is left out", "terminating_element": null, "segregated_element": null, "method": "Periodic cells of alternating semiconductor and contact, each with two interfaces and its own orientation of the contact, which takes the strain. The learned potential PET-MAD chose each cell's endings and arrangement. Our DFT code then relaxed all but the semiconductor's middle in r²SCAN (PAW, 480 eV). A barrier joins r²SCAN's Fermi level to the bulk's HSE06 band edges through the electrostatic potential in that middle, with spin–orbit coupling in the valence edge. It and the interface energy are means of the cell's two interfaces. The interface energy is against the bulk semiconductor and the strained contact, whose strain energy is the learned potential's, at the chemical potentials given, which are in the middle of any range that is left free, and against the pure element for any added atoms. That with no reservoir has each cell at the potentials that favour it least, of those that the two crystals allow. A relaxation has settled once its forces are under 0.12 eV/Å and the next step promises under 0.03 eV, or once they are under 0.35 eV/Å and two steps have gained under 0.03 eV.", "check_against_measurements": {"summary": "The calculated electron barriers were compared with 84 published values, for cleanly laid metals and a few silicides on 16 semiconductors, and their difference between two semiconductors under one contact was 0.42 eV off (root mean square), or 0.38 eV without two partly finished cases. Diamond, SiC, GaN and ZnO were then set aside, as their barriers had been 0.6 to 1.2 eV off in separate checks of changing the contact, and on the other eleven it was 0.30 eV off, against 0.58 eV for predicting none, with barriers that were 0.16 eV too low on average, and nearly 0.4 eV on ZnS, ZnTe and CdTe. The difference between two contacts on one III–V crystal was worse than predicting none, and so was that between two nitrides or other such compounds on Si or Ge. On Ge, counting a later comparison, six of the seven contacts that were calculated under 0.35 eV measure 0.49 to 0.60. The ordered alloys, InAs, GaSb, AlSb, AlP, BP, BAs, BeTe, CdSe, the polar faces of CdS, compound contacts on any of these but Si and Ge, hole barriers, interface energies and the effect of changing the face are unchecked.", "properties": {"electron barrier": {"bar": "missed, with an error in a change of 0.42 eV, against a bar of 0.40 and 1.50 for predicting no change, once two partly finished cases are counted", "least_change_taken_as_resolved": "0.45 eV"}}, "failed": {"a barrier's change between two contacts on one III–V crystal": "an error in a change of 0.22 eV, against a bar of 0.40 and 0.17 for predicting no change", "a barrier's change between two nitrides or other such compounds on Si or Ge": "an error in a change of 0.36 eV, against a bar of 0.40 and 0.26 for predicting no change"}}, "known_limit": "Where our DFT code holds a lanthanide's 4f shell in the core, it uses pslibrary's PAW files with an added f projector. That projector was set by agreement with VASP, so a repeat in VASP isn't wholly independent.", "notes": ["the 4f electrons of Tb are held in the core, as for a trivalent atom", "every interface is clean and at 0 K; the search lets the outer 3 to 4 Å of each crystal mix, which for a reactive metal can take up most or all of the contact, as that may be only 11 Å thick", "the search is short and can miss the lowest arrangement, and the barriers have no image lowering or band bending", "the k-mesh is shifted to leave out the zone's centre, so states at a band's very edge aren't sampled; a negative barrier means that the Fermi level lies in the band, and its size is rough", "VASP supplied the band edges' small steps from the k-mesh to the true extrema, and the spin–orbit shift", "the learned potential was given Y in place of Tb"], "caution": "Some of these results are doubtful; see the notes after them.", "electron_barrier_eV": 0.75, "hole_barrier_eV": 1.21, "hse06_band_gap_eV": 1.96, "interface_energy_J_per_m2": -2.33, "interface_energy_with_no_reservoir_J_per_m2": -2.1, "values_are": "means over the cells", "cells_without_a_result": 0, "barrier_standard_error_eV": 0.12, "barrier_standard_error_is": "from these cells' scatter", "chemical_potentials_against_the_elements_eV": {"Zn": -0.57, "Te": -0.57, "Tb": 0.0}, "cells": [{"contact_face": "(0001)", "contact_strains_percent": [-3.3, -5.3], "area_angstrom2": 105.8, "formula": "Tb61Te57Zn53", "electron_barrier_eV": 0.87, "hole_barrier_eV": 1.09, "interface_energy_J_per_m2": -2.35, "k_mesh": [4, 2, 1], "largest_force_eV_per_angstrom": 0.066, "relaxation_settled": true, "thickest_mixed_layer_angstrom": 7.0, "contact_atoms": 61, "contact_atoms_over_3.6_angstrom_from_the_semiconductors": 20, "structure_from_the_learned_potential": {"lattice_angstrom": [[0.0, 6.115, 0.0], [-17.295, 0.0, 0.0], [7.009, -1.97, 47.15]], "species": ["Tb", "Tb", "Tb", "Tb", "Tb", "Tb", "Tb", "Tb", "Tb", "Tb", "Zn", "Te", "Zn", "Te", "Te", "Zn", "Tb", "Tb", "Tb", "Tb", "Zn", "Tb", "Zn", "Te", "Te", "Te", "Te", "Te", "Zn", "Tb", "Tb", "Tb", "Tb", "Te", "Zn", "Zn", "Te", "Te", "Te", "Te", "Zn", "Zn", "Te", "Zn", "Zn", "Te", "Zn", "Zn", "Te", "Te", "Te", "Te", "Te", "Te", "Zn", "Zn", "Zn", "Zn", "Te", "Te", "Te", "Te", "Zn", "Zn", "Zn", "Zn", "Te", "Te", "Te", "Te", "Zn", "Zn", "Zn", "Zn", "Te", "Te", "Te", "Te", "Zn", "Zn", "Zn", "Zn", "Te", "Te", "Te", "Te", "Zn", "Zn", "Zn", "Zn", "Te", "Te", "Te", "Te", "Zn", "Zn", "Zn", "Zn", "Te", "Zn", "Zn", "Zn", "Te", "Zn", "Te", "Te", "Zn", "Te", "Te", "Te", "Te", "Zn", "Zn", "Tb", "Zn", "Zn", "Te", "Tb", "Tb", "Te", "Zn", "Tb", "Te", "Zn", "Tb", "Te", "Tb", "Tb", "Zn", "Zn", "Tb", "Tb", "Tb", "Tb", "Te", "Te", "Tb", "Te", "Te", "Zn", "Zn", "Tb", "Tb", "Tb", "Tb", "Tb", "Tb", "Tb", "Tb", "Tb", "Tb", "Tb", "Tb", "Tb", "Tb", "Tb", "Tb", "Tb", "Tb", "Tb", "Tb", "Tb", "Tb", "Tb", "Tb", "Tb", "Tb", "Tb", "Tb", "Tb", "Tb"], "cartesian_positions_angstrom": [[-15.205, 3.457, -19.128], [-4.773, 3.097, -19.04], [-11.584, 3.103, -19.064], [-6.777, 0.33, -18.976], [-8.132, 3.316, -18.971], [-13.474, 0.226, -18.922], [-10.128, 0.096, -18.922], [-1.377, 3.282, -18.636], [-16.912, 0.287, -18.527], [-3.251, 0.187, -17.845], [-8.9, 1.577, -16.822], [-6.027, 4.651, -16.677], [-3.264, 3.361, -16.498], [-14.834, 1.845, -16.561], [-11.905, 4.78, -16.55], [-1.189, 5.079, -16.082], [-14.932, 5.002, -15.793], [-6.006, 1.61, -15.627], [-11.703, 1.595, -15.604], [-8.909, 4.668, -15.475], [-3.458, 5.799, -14.715], [-1.536, 1.763, -14.692], [-8.797, 1.699, -14.404], [-4.158, 3.32, -13.765], [-16.7, 3.803, -13.708], [-13.362, 0.265, -13.321], [-7.328, 5.826, -13.112], [-10.728, 3.092, -12.957], [-7.071, 2.875, -12.843], [-13.841, 3.334, -12.389], [-1.851, 4.619, -12.081], [-10.474, 6.033, -11.984], [-4.742, 0.917, -11.978], [-1.707, 1.471, -11.571], [-6.508, 2.973, -10.351], [-15.27, 2.497, -10.097], [-12.712, 4.912, -9.94], [-4.263, 4.659, -9.888], [-8.618, 4.738, -9.765], [-17.179, 4.582, -9.688], [-1.996, 3.128, -9.346], [-10.756, 3.454, -9.133], [-6.463, 1.654, -7.764], [-4.416, 6.105, -7.57], [-17.271, 6.097, -7.54], [-15.156, 1.538, -7.554], [-13.058, 6.126, -7.529], [-8.532, 0.05, -7.518], [-10.804, 1.47, -7.528], [-2.195, 1.435, -7.459], [-12.971, 4.586, -5.405], [-8.647, 4.586, -5.405], [-4.324, 4.586, -5.405], [0.0, 4.586, -5.405], [-10.809, 3.057, -5.405], [-6.486, 3.057, -5.405], [-2.162, 3.057, -5.405], [-15.133, 3.057, -5.405], [-10.809, 1.529, -3.243], [-6.486, 1.529, -3.243], [-2.162, 1.529, -3.243], [-15.133, 1.529, -3.243], [-8.647, 0.0, -3.243], [-4.324, 0.0, -3.243], [0.0, 0.0, -3.243], [-12.971, 0.0, -3.243], [-8.647, 4.586, -1.081], [-4.324, 4.586, -1.081], [0.0, 4.586, -1.081], [-12.971, 4.586, -1.081], [-6.486, 3.057, -1.081], [-2.162, 3.057, -1.081], [-15.133, 3.057, -1.081], [-10.809, 3.057, -1.081], [-6.486, 1.529, 1.081], [-2.162, 1.529, 1.081], [-15.133, 1.529, 1.081], [-10.809, 1.529, 1.081], [-4.324, 0.0, 1.081], [0.0, 0.0, 1.081], [-12.971, 0.0, 1.081], [-8.647, 0.0, 1.081], [-4.324, 4.586, 3.243], [0.0, 4.586, 3.243], [-12.971, 4.586, 3.243], [-8.647, 4.586, 3.243], [-2.162, 3.057, 3.243], [-15.133, 3.057, 3.243], [-10.809, 3.057, 3.243], [-6.486, 3.057, 3.243], [-2.162, 1.529, 5.405], [-15.133, 1.529, 5.405], [-10.809, 1.529, 5.405], [-6.486, 1.529, 5.405], [0.0, 0.0, 5.405], [-12.971, 0.0, 5.405], [-8.647, 0.0, 5.405], [-4.324, 0.0, 5.405], [-12.976, 4.468, 7.442], [-10.7, 3.115, 7.457], [-2.112, 3.135, 7.482], [-15.229, 3.035, 7.542], [-8.604, 4.659, 7.591], [-6.5, 3.068, 7.584], [-4.33, 4.636, 7.691], [-17.28, 4.684, 7.705], [-12.985, 0.08, 9.31], [-10.723, 1.521, 9.582], [-2.162, 1.716, 9.77], [-15.111, 1.569, 9.754], [-6.722, 1.783, 10.058], [-9.139, 5.399, 10.211], [-16.964, 5.698, 10.344], [-4.4, 3.667, 10.555], [-8.977, 3.092, 11.207], [-2.047, 5.586, 11.434], [-12.401, 4.816, 11.636], [-12.781, 1.786, 11.932], [-0.792, 2.939, 12.196], [-6.304, 5.016, 12.857], [-0.055, 5.593, 12.985], [-6.814, 1.981, 13.189], [-3.618, 2.045, 13.309], [-9.772, 1.969, 13.343], [-9.589, 4.992, 13.396], [-15.496, 1.727, 13.446], [-14.393, 4.861, 13.85], [-3.474, 5.086, 14.052], [-11.823, 3.12, 14.544], [-11.789, 0.664, 14.664], [-0.464, 5.044, 15.925], [-9.234, 1.932, 16.088], [-14.218, 1.888, 16.155], [-3.086, 1.862, 16.358], [-6.156, 2.501, 16.456], [-8.715, 5.088, 16.655], [-11.774, 4.794, 16.787], [-17.306, 2.064, 16.851], [-14.846, 5.055, 16.925], [-3.121, 4.921, 17.084], [-11.713, 1.717, 17.477], [-6.263, 0.074, 18.276], [-8.2, 3.242, 19.24], [-4.707, 3.232, 19.286], [-9.849, 0.218, 19.454], [-16.827, 0.24, 19.345], [-1.39, 3.372, 19.36], [-15.067, 3.26, 19.481], [-13.315, 0.237, 19.588], [-3.046, 0.217, 19.632], [-11.605, 3.26, 19.912], [-11.612, 1.286, 22.579], [-9.904, 4.394, 22.531], [-15.08, 1.312, 22.398], [-13.413, 4.338, 22.581], [-1.256, 1.3, 22.283], [-16.843, 4.346, 22.306], [-4.806, 1.357, 22.282], [-3.04, 4.315, 22.376], [-8.186, 1.403, 22.314], [-6.489, 4.51, 22.028], [-11.681, 3.333, 25.677], [-9.916, 0.308, 25.441], [-15.12, 3.354, 25.474], [-13.33, 0.243, 25.408], [-1.301, 3.31, 25.239], [-16.838, 0.277, 25.192], [-4.804, 3.312, 25.244], [-2.972, 0.259, 25.198], [-8.22, 3.399, 25.259], [-6.467, 0.271, 25.193]]}, "structure_relaxed_in_r2scan": {"lattice_angstrom": [[0.0, 6.115, 0.0], [-17.295, 0.0, 0.0], [7.026, -1.894, 47.011]], "species": ["Tb", "Tb", "Tb", "Tb", "Tb", "Tb", "Tb", "Tb", "Tb", "Tb", "Zn", "Te", "Zn", "Te", "Te", "Zn", "Tb", "Tb", "Tb", "Tb", "Zn", "Tb", "Zn", "Te", "Te", "Te", "Te", "Te", "Zn", "Tb", "Tb", "Tb", "Tb", "Te", "Zn", "Zn", "Te", "Te", "Te", "Te", "Zn", "Zn", "Te", "Zn", "Zn", "Te", "Zn", "Zn", "Te", "Te", "Te", "Te", "Te", "Te", "Zn", "Zn", "Zn", "Zn", "Te", "Te", "Te", "Te", "Zn", "Zn", "Zn", "Zn", "Te", "Te", "Te", "Te", "Zn", "Zn", "Zn", "Zn", "Te", "Te", "Te", "Te", "Zn", "Zn", "Zn", "Zn", "Te", "Te", "Te", "Te", "Zn", "Zn", "Zn", "Zn", "Te", "Te", "Te", "Te", "Zn", "Zn", "Zn", "Zn", "Te", "Zn", "Zn", "Zn", "Te", "Zn", "Te", "Te", "Zn", "Te", "Te", "Te", "Te", "Zn", "Zn", "Tb", "Zn", "Zn", "Te", "Tb", "Tb", "Te", "Zn", "Tb", "Te", "Zn", "Tb", "Te", "Tb", "Tb", "Zn", "Zn", "Tb", "Tb", "Tb", "Tb", "Te", "Te", "Tb", "Te", "Te", "Zn", "Zn", "Tb", "Tb", "Tb", "Tb", "Tb", "Tb", "Tb", "Tb", "Tb", "Tb", "Tb", "Tb", "Tb", "Tb", "Tb", "Tb", "Tb", "Tb", "Tb", "Tb", "Tb", "Tb", "Tb", "Tb", "Tb", "Tb", "Tb", "Tb", "Tb", "Tb"], "cartesian_positions_angstrom": [[-15.148, 3.464, -19.196], [-4.82, 3.113, -19.027], [-11.666, 3.062, -19.082], [-6.851, 0.324, -19.003], [-8.197, 3.29, -18.966], [-13.448, 0.191, -18.956], [-10.119, 0.057, -19.016], [-1.253, 3.277, -18.521], [-16.913, 0.263, -18.53], [-3.259, 0.145, -17.906], [-8.883, 1.492, -16.84], [-6.076, 4.646, -16.67], [-3.321, 3.306, -16.526], [-14.764, 1.839, -16.611], [-11.863, 4.76, -16.538], [-1.177, 5.087, -15.981], [-14.933, 4.967, -15.82], [-5.969, 1.578, -15.568], [-11.685, 1.588, -15.587], [-8.905, 4.624, -15.408], [-3.508, 5.848, -14.63], [-1.582, 1.77, -14.689], [-8.818, 1.598, -14.43], [-4.143, 3.34, -13.762], [-16.68, 3.755, -13.715], [-13.394, 0.231, -13.338], [-7.295, 5.846, -13.066], [-10.72, 3.042, -12.914], [-7.111, 2.974, -13.002], [-13.829, 3.295, -12.399], [-1.844, 4.677, -12.121], [-10.485, 5.999, -12.033], [-4.752, 1.016, -11.93], [-1.665, 1.504, -11.559], [-6.592, 3.056, -10.483], [-15.199, 2.548, -10.05], [-12.71, 4.92, -9.927], [-4.255, 4.639, -9.906], [-8.639, 4.741, -9.752], [-17.165, 4.599, -9.696], [-1.968, 3.126, -9.36], [-10.767, 3.473, -9.093], [-6.457, 1.672, -7.765], [-4.426, 6.1, -7.604], [-17.279, 6.099, -7.564], [-15.157, 1.544, -7.55], [-13.057, 6.132, -7.544], [-8.506, 0.065, -7.528], [-10.802, 1.469, -7.509], [-2.201, 1.445, -7.451], [-12.971, 4.586, -5.405], [-8.647, 4.586, -5.405], [-4.324, 4.586, -5.405], [0.0, 4.586, -5.405], [-10.809, 3.057, -5.405], [-6.486, 3.057, -5.405], [-2.162, 3.057, -5.405], [-15.133, 3.057, -5.405], [-10.809, 1.529, -3.243], [-6.486, 1.529, -3.243], [-2.162, 1.529, -3.243], [-15.133, 1.529, -3.243], [-8.647, 0.0, -3.243], [-4.324, 0.0, -3.243], [0.0, 0.0, -3.243], [-12.971, 0.0, -3.243], [-8.647, 4.586, -1.081], [-4.324, 4.586, -1.081], [0.0, 4.586, -1.081], [-12.971, 4.586, -1.081], [-6.486, 3.057, -1.081], [-2.162, 3.057, -1.081], [-15.133, 3.057, -1.081], [-10.809, 3.057, -1.081], [-6.486, 1.529, 1.081], [-2.162, 1.529, 1.081], [-15.133, 1.529, 1.081], [-10.809, 1.529, 1.081], [-4.324, 0.0, 1.081], [0.0, 0.0, 1.081], [-12.971, 0.0, 1.081], [-8.647, 0.0, 1.081], [-4.324, 4.586, 3.243], [0.0, 4.586, 3.243], [-12.971, 4.586, 3.243], [-8.647, 4.586, 3.243], [-2.162, 3.057, 3.243], [-15.133, 3.057, 3.243], [-10.809, 3.057, 3.243], [-6.486, 3.057, 3.243], [-2.162, 1.529, 5.405], [-15.133, 1.529, 5.405], [-10.809, 1.529, 5.405], [-6.486, 1.529, 5.405], [0.0, 0.0, 5.405], [-12.971, 0.0, 5.405], [-8.647, 0.0, 5.405], [-4.324, 0.0, 5.405], [-12.981, 4.47, 7.444], [-10.701, 3.124, 7.464], [-2.102, 3.145, 7.495], [-15.239, 3.021, 7.563], [-8.611, 4.677, 7.606], [-6.518, 3.078, 7.598], [-4.328, 4.637, 7.675], [-17.274, 4.689, 7.702], [-12.972, 0.049, 9.348], [-10.741, 1.529, 9.568], [-2.099, 1.787, 9.814], [-15.102, 1.512, 9.74], [-6.757, 1.801, 10.026], [-9.196, 5.431, 10.264], [-16.889, 5.609, 10.424], [-4.391, 3.653, 10.562], [-8.992, 3.078, 11.193], [-2.088, 5.678, 11.422], [-12.423, 4.825, 11.695], [-12.749, 1.796, 11.979], [-0.82, 3.066, 12.337], [-6.349, 4.968, 12.919], [-0.055, 5.705, 13.036], [-6.796, 1.919, 13.186], [-3.657, 2.055, 13.259], [-9.798, 1.907, 13.326], [-9.586, 4.914, 13.446], [-15.515, 1.757, 13.401], [-14.461, 4.85, 13.88], [-3.474, 5.13, 14.014], [-11.828, 3.084, 14.561], [-11.803, 0.577, 14.614], [-0.536, 5.035, 15.96], [-9.26, 1.925, 16.085], [-14.11, 1.857, 16.086], [-3.087, 1.958, 16.302], [-6.188, 2.268, 16.428], [-8.658, 5.099, 16.688], [-11.723, 4.77, 16.816], [-17.311, 2.038, 16.841], [-14.829, 5.046, 16.932], [-3.198, 4.993, 17.015], [-11.701, 1.726, 17.522], [-6.347, 0.244, 18.744], [-8.325, 3.244, 19.254], [-4.706, 3.379, 19.182], [-9.917, 0.202, 19.487], [-16.778, 0.247, 19.363], [-1.358, 3.412, 19.379], [-15.038, 3.224, 19.463], [-13.332, 0.21, 19.615], [-2.948, 0.294, 19.542], [-11.642, 3.261, 19.94], [-11.618, 1.266, 22.572], [-9.92, 4.4, 22.498], [-15.057, 1.359, 22.432], [-13.394, 4.359, 22.602], [-1.238, 1.314, 22.232], [-16.802, 4.388, 22.251], [-4.802, 1.365, 22.125], [-3.088, 4.347, 22.303], [-8.183, 1.383, 22.214], [-6.543, 4.49, 21.963], [-11.674, 3.312, 25.641], [-9.912, 0.273, 25.368], [-15.115, 3.407, 25.408], [-13.284, 0.229, 25.434], [-1.277, 3.269, 25.086], [-16.814, 0.277, 25.115], [-4.828, 3.284, 25.132], [-2.954, 0.246, 25.077], [-8.203, 3.415, 25.108], [-6.448, 0.24, 25.04]]}}, {"contact_face": "(10-10)", "contact_strains_percent": [2.5, -5.9], "area_angstrom2": 79.3, "formula": "Tb36Te44Zn39", "electron_barrier_eV": 0.63, "hole_barrier_eV": 1.33, "interface_energy_J_per_m2": -2.31, "rough_electron_barriers_at_the_semiconductors_upper_and_lower_faces_from_the_field_in_its_middle_eV": [0.81, 0.45], "k_mesh": [4, 4, 1], "largest_force_eV_per_angstrom": 0.039, "relaxation_settled": true, "thickest_mixed_layer_angstrom": 8.8, "contact_atoms": 36, "contact_atoms_over_3.6_angstrom_from_the_semiconductors": 4, "structure_from_the_learned_potential": {"lattice_angstrom": [[4.324, 6.115, 0.0], [-8.647, 6.115, 0.0], [-0.091, 2.586, 43.869]], "species": ["Tb", "Tb", "Tb", "Tb", "Zn", "Tb", "Tb", "Tb", "Te", "Zn", "Te", "Te", "Tb", "Tb", "Te", "Zn", "Tb", "Tb", "Tb", "Te", "Te", "Te", "Zn", "Te", "Te", "Te", "Zn", "Zn", "Zn", "Zn", "Zn", "Te", "Te", "Zn", "Te", "Te", "Te", "Te", "Zn", "Zn", "Zn", "Te", "Te", "Te", "Zn", "Zn", "Zn", "Te", "Te", "Te", "Zn", "Zn", "Zn", "Te", "Te", "Te", "Zn", "Zn", "Zn", "Te", "Te", "Te", "Zn", "Zn", "Zn", "Te", "Te", "Te", "Zn", "Zn", "Zn", "Zn", "Zn", "Te", "Te", "Zn", "Te", "Zn", "Te", "Te", "Zn", "Te", "Zn", "Tb", "Te", "Te", "Zn", "Tb", "Tb", "Te", "Tb", "Te", "Tb", "Tb", "Te", "Zn", "Tb", "Te", "Zn", "Tb", "Zn", "Tb", "Zn", "Tb", "Tb", "Tb", "Tb", "Tb", "Te", "Tb", "Tb", "Tb", "Tb", "Tb", "Tb", "Tb", "Tb", "Tb", "Tb"], "cartesian_positions_angstrom": [[0.578, 5.623, -18.049], [-3.376, 8.536, -18.248], [-5.684, 5.324, -18.144], [-1.485, 2.532, -17.741], [-0.362, 8.584, -18.2], [-6.672, 8.445, -16.836], [-2.58, 5.692, -16.694], [-4.729, 11.438, -16.54], [1.443, 6.924, -15.372], [0.171, 4.19, -15.541], [-6.327, 5.822, -15.1], [-3.812, 8.451, -15.229], [-0.774, 9.082, -15.28], [-0.36, 1.865, -13.85], [-2.557, 4.307, -13.902], [2.191, 4.104, -13.994], [-0.108, 5.876, -12.792], [-4.256, 6.463, -12.802], [-3.58, 10.608, -12.809], [-1.827, 8.237, -12.151], [-6.889, 7.326, -11.734], [2.074, 7.556, -11.549], [2.41, 4.899, -11.611], [-4.217, 4.87, -9.902], [-0.023, 4.612, -9.849], [-4.398, 10.446, -9.711], [-1.9, 9.301, -9.649], [-2.234, 3.156, -9.575], [1.967, 2.817, -9.596], [0.027, 6.091, -7.579], [-4.284, 6.126, -7.562], [-2.109, 7.672, -7.61], [2.16, 7.638, -7.54], [4.261, 6.045, -7.582], [-6.534, 7.522, -7.469], [-4.324, 4.586, -5.405], [-4.324, 10.701, -5.405], [0.0, 4.586, -5.405], [-2.162, 9.172, -5.405], [-6.486, 9.172, -5.405], [-2.162, 3.057, -5.405], [-2.162, 7.643, -3.243], [-6.486, 7.643, -3.243], [-2.162, 1.529, -3.243], [-4.324, 6.115, -3.243], [-8.647, 6.115, -3.243], [0.0, 6.115, -3.243], [-4.324, 4.586, -1.081], [-4.324, 10.701, -1.081], [0.0, 4.586, -1.081], [-2.162, 9.172, -1.081], [-6.486, 9.172, -1.081], [-2.162, 3.057, -1.081], [-2.162, 7.643, 1.081], [-6.486, 7.643, 1.081], [-2.162, 1.529, 1.081], [-4.324, 6.115, 1.081], [-8.647, 6.115, 1.081], [0.0, 6.115, 1.081], [-4.324, 4.586, 3.243], [-4.324, 10.701, 3.243], [0.0, 4.586, 3.243], [-2.162, 9.172, 3.243], [-6.486, 9.172, 3.243], [-2.162, 3.057, 3.243], [-2.162, 7.643, 5.405], [-6.486, 7.643, 5.405], [-2.162, 1.529, 5.405], [-4.324, 6.115, 5.405], [-8.647, 6.115, 5.405], [0.0, 6.115, 5.405], [-2.08, 3.0, 7.6], [-2.2, 9.326, 7.342], [-0.016, 4.644, 7.727], [-4.302, 4.537, 7.573], [-6.526, 9.242, 7.525], [-4.339, 10.742, 7.542], [0.102, 6.015, 10.1], [-1.872, 1.334, 9.643], [-2.298, 7.672, 9.397], [-4.469, 6.158, 9.597], [-6.283, 8.013, 10.088], [-4.007, 11.768, 10.047], [-3.807, 9.124, 11.628], [3.032, 5.125, 12.936], [-4.395, 4.308, 11.937], [-1.438, 7.08, 11.831], [1.378, 7.59, 12.378], [-7.01, 6.436, 12.632], [-0.515, 2.751, 13.5], [-2.309, 5.335, 13.982], [-4.523, 7.69, 14.332], [-1.379, 9.067, 14.382], [1.751, 3.555, 15.227], [0.285, 6.568, 15.207], [-3.648, 10.892, 14.798], [-1.018, 0.831, 16.128], [-3.535, 4.099, 16.535], [-3.388, 6.52, 17.973], [-6.092, 6.077, 16.538], [0.776, 2.448, 17.775], [-0.738, 5.028, 17.588], [2.433, 4.618, 17.909], [-3.777, 9.218, 17.156], [-2.444, 7.963, 20.354], [1.581, 4.997, 20.612], [-4.634, 4.655, 20.032], [-0.728, 2.006, 20.449], [-1.542, 4.978, 20.496], [-5.78, 7.98, 19.578], [-3.715, 11.385, 19.532], [-0.283, 6.583, 22.916], [-4.781, 9.656, 22.608], [-2.647, 3.492, 22.968], [-6.842, 6.565, 22.501], [-3.543, 6.686, 23.603], [0.613, 3.43, 23.965], [-1.552, 9.59, 23.408], [2.878, 6.563, 23.88]]}, "structure_relaxed_in_r2scan": {"lattice_angstrom": [[4.324, 6.115, 0.0], [-8.647, 6.115, 0.0], [-0.115, 2.583, 43.807]], "species": ["Tb", "Tb", "Tb", "Tb", "Zn", "Tb", "Tb", "Tb", "Te", "Zn", "Te", "Te", "Tb", "Tb", "Te", "Zn", "Tb", "Tb", "Tb", "Te", "Te", "Te", "Zn", "Te", "Te", "Te", "Zn", "Zn", "Zn", "Zn", "Zn", "Te", "Te", "Zn", "Te", "Te", "Te", "Te", "Zn", "Zn", "Zn", "Te", "Te", "Te", "Zn", "Zn", "Zn", "Te", "Te", "Te", "Zn", "Zn", "Zn", "Te", "Te", "Te", "Zn", "Zn", "Zn", "Te", "Te", "Te", "Zn", "Zn", "Zn", "Te", "Te", "Te", "Zn", "Zn", "Zn", "Zn", "Zn", "Te", "Te", "Zn", "Te", "Zn", "Te", "Te", "Zn", "Te", "Zn", "Tb", "Te", "Te", "Zn", "Tb", "Tb", "Te", "Tb", "Te", "Tb", "Tb", "Te", "Zn", "Tb", "Te", "Zn", "Tb", "Zn", "Tb", "Zn", "Tb", "Tb", "Tb", "Tb", "Tb", "Te", "Tb", "Tb", "Tb", "Tb", "Tb", "Tb", "Tb", "Tb", "Tb", "Tb"], "cartesian_positions_angstrom": [[0.622, 5.536, -18.091], [-3.305, 8.622, -18.266], [-5.651, 5.248, -18.196], [-1.421, 2.525, -17.757], [-0.268, 8.502, -18.127], [-6.578, 8.362, -16.914], [-2.536, 5.725, -16.639], [-4.71, 11.46, -16.52], [1.425, 6.974, -15.457], [0.324, 4.211, -15.596], [-6.28, 5.804, -15.137], [-3.845, 8.52, -15.23], [-0.816, 9.083, -15.206], [-0.442, 2.01, -13.889], [-2.595, 4.344, -13.835], [2.271, 4.215, -14.021], [-0.058, 5.917, -12.928], [-4.302, 6.537, -12.828], [-3.561, 10.661, -12.808], [-1.842, 8.238, -12.142], [-6.936, 7.405, -11.762], [2.091, 7.512, -11.531], [2.382, 4.842, -11.606], [-4.263, 4.861, -9.894], [-0.065, 4.615, -9.846], [-4.422, 10.451, -9.662], [-1.953, 9.288, -9.664], [-2.271, 3.149, -9.603], [1.917, 2.829, -9.599], [0.006, 6.077, -7.605], [-4.293, 6.122, -7.586], [-2.118, 7.668, -7.593], [2.134, 7.643, -7.531], [4.242, 6.061, -7.595], [-6.543, 7.529, -7.46], [-4.324, 4.586, -5.405], [-4.324, 10.701, -5.405], [0.0, 4.586, -5.405], [-2.162, 9.172, -5.405], [-6.486, 9.172, -5.405], [-2.162, 3.057, -5.405], [-2.162, 7.643, -3.243], [-6.486, 7.643, -3.243], [-2.162, 1.529, -3.243], [-4.324, 6.115, -3.243], [-8.647, 6.115, -3.243], [0.0, 6.115, -3.243], [-4.324, 4.586, -1.081], [-4.324, 10.701, -1.081], [0.0, 4.586, -1.081], [-2.162, 9.172, -1.081], [-6.486, 9.172, -1.081], [-2.162, 3.057, -1.081], [-2.162, 7.643, 1.081], [-6.486, 7.643, 1.081], [-2.162, 1.529, 1.081], [-4.324, 6.115, 1.081], [-8.647, 6.115, 1.081], [0.0, 6.115, 1.081], [-4.324, 4.586, 3.243], [-4.324, 10.701, 3.243], [0.0, 4.586, 3.243], [-2.162, 9.172, 3.243], [-6.486, 9.172, 3.243], [-2.162, 3.057, 3.243], [-2.162, 7.643, 5.405], [-6.486, 7.643, 5.405], [-2.162, 1.529, 5.405], [-4.324, 6.115, 5.405], [-8.647, 6.115, 5.405], [0.0, 6.115, 5.405], [-2.093, 3.005, 7.626], [-2.21, 9.32, 7.367], [-0.013, 4.644, 7.705], [-4.315, 4.551, 7.571], [-6.51, 9.236, 7.56], [-4.337, 10.75, 7.53], [0.081, 6.109, 10.04], [-1.866, 1.33, 9.631], [-2.314, 7.674, 9.425], [-4.479, 6.145, 9.639], [-6.279, 8.023, 10.088], [-3.936, 11.79, 10.026], [-3.754, 9.137, 11.692], [3.074, 5.19, 12.924], [-4.474, 4.344, 11.973], [-1.434, 7.021, 11.858], [1.379, 7.664, 12.393], [-6.94, 6.365, 12.641], [-0.553, 2.839, 13.501], [-2.388, 5.369, 14.088], [-4.551, 7.7, 14.388], [-1.432, 8.994, 14.506], [1.766, 3.566, 15.177], [0.313, 6.541, 15.158], [-3.626, 10.922, 14.817], [-0.999, 0.86, 16.049], [-3.561, 4.075, 16.65], [-3.269, 6.567, 17.896], [-6.094, 6.092, 16.609], [0.777, 2.507, 17.709], [-0.683, 5.084, 17.595], [2.411, 4.718, 17.906], [-3.808, 9.241, 17.203], [-2.445, 7.99, 20.329], [1.556, 4.978, 20.673], [-4.612, 4.638, 19.851], [-0.801, 1.984, 20.307], [-1.576, 4.994, 20.51], [-5.848, 8.004, 19.594], [-3.738, 11.357, 19.544], [-0.29, 6.594, 22.914], [-4.776, 9.595, 22.633], [-2.684, 3.429, 22.926], [-6.855, 6.521, 22.406], [-3.52, 6.572, 23.538], [0.6, 3.39, 23.839], [-1.602, 9.563, 23.425], [2.877, 6.518, 23.796]]}}], "notes_on_the_results": {"notes": ["in cell 2 the two interfaces together are rich in the semiconductor's anions, as the search could choose among a face's endings and add atoms; a real contact with fewer to draw on could have another barrier", "in all of its cells the two crystals have mixed, so the interface isn't abrupt: the barrier there is that of the mixed layer found, and not of the contact's own crystal and face, and the interface energy includes the heat of that reaction, as far as this thin cell and short search let it go", "the search could add or remove atoms at the chemical potentials given, as if from a reservoir, and the interface energy includes what that gained; had the two crystals been their only source, with pure elements left over, the same cells would give −2.10 J/m², or less if those elements reacted in turn", "the calculated gap is 0.2 to 0.4 eV narrower than the measured one"]}, "run_times": ["structure search with the learned potential PET-MAD, 3 runs (119 to 171 atoms): 379 to 1,096 s each on 16 vCPUs (AMD EPYC, Intel Xeon).", "r²SCAN relaxation in our DFT code (171 atoms): 768 s on 60 vCPUs (Intel Xeon).", "r²SCAN single point in our DFT code (171 atoms): 719 s on 60 vCPUs (AMD EPYC).", "r²SCAN relaxation in our DFT code (119 atoms): 233 s on 16 vCPUs (AMD EPYC).", "r²SCAN single point in our DFT code (119 atoms): 118 s on 60 vCPUs (AMD EPYC)."]}